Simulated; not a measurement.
{"formula": "MnCo5Ge3", "space_group": "P6_3/mcm", "property": "Bader charges", "method": {"name": "r²SCAN, with Bader's analysis of the density", "program": "our DFT code", "known_error": "In our tests on over 100 crystals, our DFT code's and VASP's mean charges of an element differed by 0.01 e in the median, and by about 0.3 e at most, in perchlorates, where our DFT code's match a calculation with all the electrons."}, "notes": ["Sites are numbered by element in the order of the structure's list, and are given only where an element's atoms differ by 0.05 e or more.", "A range is over the atoms of one site, which the magnetic order or its distortion makes unlike.", "A Bader charge is not an oxidation state: in a salt it's usually smaller, and in an alloy it also counts how the atoms share the space.", "Our own script averages the atoms' charges, and gives any maximum of the density on a bond between two like atoms of a non-metal or metalloid to those atoms.", "Electrons between the atoms, as in an electride, count as an atom's unless the density has a maximum there.", "The remaining notes are on the crystal's structure and ground state.", "r²SCAN puts the magnetic metals Cr, Fe and Co too low in energy beside many of their compounds, so one that has been made can seem unstable, most of all where that element is among its competing phases.", "r²SCAN can give a metal moments that are too large, or that the real one lacks, and can choose the wrong order."], "caution": "The crystal's structure or ground state is in some doubt; see the notes after the results.", "structure": {"cell": {"a": 6.986, "c": 5.046}, "sites": [["Mn", "2b", 0, 0, 0], ["Co", "4d", "1/3", "2/3", 0], ["Co", "6g", 0.3182, 0, 0.25], ["Ge", "6g", 0.6503, 0, 0.25]], "relaxed_in": "r²SCAN", "starting_structure": "a calculated one from the Alexandria database"}, "values": {"mean_charges_e": {"Mn": 0.61, "Co": -0.09, "Ge": -0.06}, "charges_of_unlike_sites_e": {"Co1": {"from": 0.14, "to": 0.2}, "Co2": -0.26}, "mean_basin_volumes_Å3": {"Mn": 10.2, "Co": 11.2, "Ge": 13.5}}, "ground_state": {"method": "r²SCAN", "program": "our DFT code", "energy_above_hull_meV_per_atom": 149, "magnetic_order": "ferrimagnetic", "kind_of_order_is_decided_in_this_method": false}, "notes_on_the_results": {"notes": ["The remaining notes are on the crystal's structure and ground state.", "The magnetic order is undecided, since the lowest states are too close to rank with confidence.", "In its magnetic order, a distortion shifts atoms by up to 0.06 Å, which is averaged out in the structure that is given."]}, "run_times": {"this_property": ["Our DFT code, r²SCAN single point with Bader charges (18 atoms, 490 k-points, spin-polarised): 94 s on 16 vCPUs (AMD EPYC)."]}}